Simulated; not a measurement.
{"material": "amorphous Si₅₆Al₂₆Zr₁₈ oxynitride with 48% N", "family": "silicate glasses and oxynitrides", "design": {"base": "Si", "second": "Zr", "second_percent": 18, "third": "Al", "third_percent": 26, "fourth": null, "fourth_percent": 0, "nitrogen": 48}, "nominal_atomic_percent": {"Al": 10.37, "N": 28.86, "O": 31.27, "Si": 22.33, "Zr": 7.18}, "method": "One cell of this glass, which learned potentials quenched from the melt and DFT then relaxed. One cell's values scatter about the glass's. Springs kept the hot anions from pairing. So fast a quench leaves more disorder than a real glass has, and the composition may really crystallise or unmix. VASP then calculated the cells in r²SCAN+rVV10 at one k-point, without spin. A cell counts as relaxed if no force is over 0.15 eV/Å. A learned potential proposes how the ions follow a strain or a field, and directions in which it slides are pinned. That can leave one cell's modulus a fifth too high. The moduli are Voigt's averages, an upper bound. Neighbours are counted within 1.32 times the cation's usual distance to its three nearest anions, and their means are over the cations. The mean bond length averages each kind of bond's median. The formation energy is from the elements' crystals and molecules, whose runs had their own cutoff and k-meshes, with no correction. The electrons' responses are plain r²SCAN's. The spectrum is of independent electrons on a finer mesh, with the empty bands raised by HSE06's shift. Tauc's line is fitted where α is 30,000 to 200,000 per cm, and no gap is given where it ends well below the cells' lowest transitions. The index is at 633 nm, from ε∞ in a finite field, with that spectrum's dispersion.", "check_against_measurements": {"summary": "Against measurements on dense films and bulk glasses of oxides and oxynitrides, this method's mean error, and its root-mean-square error in a change, were: density 1% low and 5% (45 cases); Young's modulus 18% low and 21% (29 cases); index 1% high and 3% (34 cases); dielectric constant κ 3% low and 37% (76 cases); Tauc gap 13% low and 23% (31 cases, and 1 with no value). Over amorphous materials of all sorts, they were 1% high and 2% for 50 bond lengths, and 1% high and 13% for 53 coordination numbers. No formation energy or thermal conductivity was compared.", "properties": {"density": {"bar": "met", "least_change_taken_as_resolved": "12%"}, "Young's modulus": {"bar": "missed, with an error in a change of 21% (23% among films), against a bar of 11% and 64% for predicting no change", "least_change_taken_as_resolved": "26%"}, "refractive index": {"bar": "missed, with an error in a change of 4.1% among films, against a bar of 3.5% and 19% for predicting no change", "least_change_taken_as_resolved": "7%"}, "dielectric constant κ": {"bar": "missed, with an error in a change of 37% (45% among films), against a bar of 15% and 90% for predicting no change", "least_change_taken_as_resolved": "45%"}, "Tauc gap": {"bar": "missed, with an error in a change of 23%, against a bar of 9% and 39% for predicting no change", "least_change_taken_as_resolved": "26%"}, "mean bond length": {"bar": "missed, with an error in a change of 2.7% among films, against a bar of 2% and 22% for predicting no change", "least_change_taken_as_resolved": "4%"}, "mean coordination number": {"bar": "missed, with an error in a change of 13% (15% among films), against a bar of 10% and 69% for predicting no change", "least_change_taken_as_resolved": "17%"}}}, "atoms_in_the_cell": {"Al": 10, "N": 30, "O": 32, "Si": 23, "Zr": 8}, "density_g_per_cm3": 3.566, "youngs_modulus_gpa": 152.25, "mean_coordination": 4.537, "mean_bond_length_angstrom": 1.872, "formation_energy_ev_per_atom": -2.145, "static_dielectric_constant": 11.12, "refractive_index": 1.993, "tauc_gap_ev": 3.551, "bulk_modulus_gpa": 97.774, "shear_modulus_gpa": 61.368, "electronic_dielectric_constant": 3.834, "hse06_gap_between_levels_at_gamma_ev": 3.277, "failures": [], "structure_from_the_learned_potential": {"cubic_cell_side_angstrom": 10.647, "positions_angstrom": {"Al": [[1.427, 1.323, 0.437], [1.575, 6.407, 4.747], [8.104, 8.153, 8.895], [8.844, 1.78, 4.252], [1.113, 6.566, 1.578], [4.891, 4.723, 2.037], [8.778, 8.02, 1.196], [0.579, 3.233, 5.643], [6.632, 2.739, 2.938], [9.3, 4.039, 8.214]], "N": [[5.244, 9.382, 7.166], [2.352, 7.924, 0.887], [10.008, 2.846, 7.072], [7.406, 7.571, 7.274], [4.997, 1.879, 9.936], [3.093, 5.323, 5.428], [0.702, 10.281, 10.378], [2.483, 2.752, 10.374], [3.821, 9.723, 2.851], [4.987, 8.138, 0.806], [6.565, 7.973, 3.31], [9.401, 5.731, 7.554], [5.196, 6.526, 8.344], [7.501, 1.428, 10.613], [4.067, 4.072, 8.201], [6.385, 10.521, 4.232], [8.317, 6.058, 4.979], [1.67, 10.222, 4.75], [5.343, 4.537, 4.177], [2.241, 3.057, 6.517], [0.378, 0.036, 7.227], [1.129, 4.873, 0.847], [6.71, 4.144, 9.471], [6.292, 3.563, 1.362], [9.201, 0.666, 8.732], [8.218, 9.658, 1.842], [10.112, 0.482, 3.938], [3.339, 1.064, 8.208], [7.656, 3.252, 4.394], [6.781, 4.788, 6.815]], "O": [[4.35, 6.493, 3.052], [3.429, 10.423, 0.274], [7.185, 9.59, 9.48], [5.417, 2.672, 5.905], [9.479, 4.303, 9.927], [6.206, 5.991, 1.567], [5.008, 1.889, 3.225], [1.59, 5.523, 7.715], [1.731, 1.139, 2.161], [3.484, 8.632, 9.053], [8.59, 8.742, 4.395], [10.51, 7.788, 0.885], [3.939, 0.869, 5.276], [0.635, 6.109, 3.241], [0.377, 5.045, 5.494], [5.9, 0.141, 1.658], [8.726, 6.779, 2.523], [0.531, 7.411, 6.008], [6.61, 0.996, 7.999], [9.789, 8.665, 8.754], [8.071, 7.135, 10.447], [5.243, 7.049, 5.634], [10.602, 2.308, 0.582], [3.306, 3.809, 2.4], [2.527, 7.738, 4.202], [7.924, 1.54, 2.592], [9.216, 4.362, 1.68], [1.105, 9.331, 2.483], [8.669, 0.735, 5.956], [10.145, 3.102, 4.189], [3.84, 5.15, 0.48], [1.662, 2.099, 4.493]], "Si": [[7.602, 0.498, 9.181], [2.634, 4.039, 0.838], [0.999, 9.02, 0.837], [5.515, 7.338, 2.175], [6.283, 2.7, 10.508], [10.456, 10.133, 8.902], [5.663, 4.843, 8.224], [2.376, 9.197, 3.622], [7.506, 0.499, 1.38], [3.678, 2.522, 9.145], [10.412, 3.867, 0.585], [7.407, 9.478, 3.397], [5.104, 0.231, 3.099], [5.672, 7.728, 7.115], [7.964, 6.094, 6.664], [7.974, 7.249, 3.908], [2.821, 4.551, 7.048], [3.666, 9.138, 1.198], [9.648, 1.223, 7.212], [4.506, 5.98, 4.675], [6.441, 3.855, 5.392], [1.063, 0.833, 3.574], [0.252, 6.053, 6.879]], "Zr": [[3.926, 7.019, 9.929], [4.587, 10.393, 9.142], [7.663, 5.12, 0.392], [9.525, 4.89, 3.7], [3.711, 2.947, 4.559], [5.771, 0.432, 6.201], [10.328, 9.726, 5.378], [2.307, 0.927, 6.499]]}}, "structure_relaxed_by_dft": {"cubic_cell_side_angstrom": 10.628, "positions_angstrom": {"Al": [[1.444, 1.304, 0.446], [1.572, 6.38, 4.73], [8.068, 8.15, 8.887], [8.828, 1.766, 4.245], [1.113, 6.54, 1.558], [4.888, 4.729, 2.036], [8.758, 8.005, 1.188], [0.582, 3.218, 5.621], [6.619, 2.743, 2.949], [9.32, 4.027, 8.198]], "N": [[5.219, 9.383, 7.175], [2.353, 7.899, 0.892], [10.004, 2.833, 7.046], [7.382, 7.569, 7.265], [5.002, 1.878, 9.894], [3.098, 5.305, 5.415], [0.716, 10.255, 10.361], [2.48, 2.733, 10.349], [3.825, 9.69, 2.854], [4.982, 8.128, 0.77], [6.551, 7.974, 3.292], [9.383, 5.721, 7.543], [5.172, 6.527, 8.329], [7.489, 1.436, 10.595], [4.059, 4.074, 8.196], [6.382, 10.517, 4.236], [8.3, 6.048, 4.977], [1.664, 10.187, 4.738], [5.351, 4.55, 4.16], [2.242, 3.058, 6.5], [0.384, 0.03, 7.219], [1.123, 4.852, 0.829], [6.687, 4.152, 9.466], [6.277, 3.558, 1.37], [9.197, 0.665, 8.735], [8.214, 9.651, 1.836], [10.086, 0.464, 3.922], [3.36, 1.07, 8.169], [7.632, 3.225, 4.424], [6.756, 4.787, 6.812]], "O": [[4.341, 6.476, 3.02], [3.425, 10.414, 0.279], [7.143, 9.596, 9.459], [5.36, 2.692, 5.907], [9.46, 4.262, 9.911], [6.205, 5.984, 1.562], [4.991, 1.902, 3.223], [1.589, 5.532, 7.7], [1.761, 1.14, 2.169], [3.434, 8.622, 9.025], [8.575, 8.724, 4.394], [10.488, 7.764, 0.875], [3.933, 0.848, 5.23], [0.64, 6.093, 3.223], [0.377, 5.041, 5.483], [5.894, 0.148, 1.676], [8.707, 6.764, 2.518], [0.526, 7.414, 5.984], [6.644, 1.031, 7.947], [9.757, 8.648, 8.756], [8.039, 7.13, 10.422], [5.226, 7.056, 5.617], [10.59, 2.278, 0.609], [3.291, 3.812, 2.407], [2.545, 7.698, 4.204], [7.915, 1.551, 2.592], [9.205, 4.348, 1.687], [1.111, 9.312, 2.482], [8.677, 0.7, 5.949], [10.128, 3.087, 4.171], [3.833, 5.137, 0.473], [1.642, 2.072, 4.504]], "Si": [[7.592, 0.521, 9.159], [2.628, 4.02, 0.832], [1.001, 8.992, 0.834], [5.507, 7.336, 2.148], [6.267, 2.701, 10.495], [10.447, 10.11, 8.889], [5.651, 4.843, 8.222], [2.381, 9.159, 3.626], [7.498, 0.509, 1.379], [3.676, 2.517, 9.123], [10.39, 3.837, 0.592], [7.398, 9.475, 3.387], [5.082, 0.242, 3.115], [5.648, 7.728, 7.103], [7.939, 6.086, 6.662], [7.947, 7.232, 3.901], [2.82, 4.548, 7.044], [3.667, 9.12, 1.196], [9.641, 1.211, 7.21], [4.496, 5.984, 4.655], [6.414, 3.854, 5.396], [1.057, 0.807, 3.561], [0.245, 6.059, 6.866]], "Zr": [[3.886, 7.008, 9.894], [4.579, 10.368, 9.129], [7.652, 5.111, 0.393], [9.513, 4.881, 3.701], [3.685, 2.969, 4.541], [5.764, 0.452, 6.188], [10.297, 9.691, 5.373], [2.313, 0.914, 6.472]]}}, "run_times": ["melt and quench on the learned potential PET-MAD-S 1.6 (with VASP's single points, to correct its pressure), 6 runs (98 to 103 atoms): 5,332 to 8,030 s each on 4 vCPUs (AMD EPYC).", "r²SCAN+rVV10 relaxation in VASP, 6 runs (98 to 103 atoms): 193 to 439 s each on 16 vCPUs (Intel Xeon).", "r²SCAN response to a field in VASP, 4 runs (98 to 103 atoms): 731 to 1,106 s each on 16 vCPUs (AMD EPYC, Intel Xeon).", "r²SCAN+rVV10 force constants in VASP, 4 runs (98 to 103 atoms): 301 to 651 s each on 16 vCPUs (AMD EPYC).", "r²SCAN+rVV10 elastic constants in VASP, 5 runs (98 to 103 atoms): 411 to 846 s each on 16 vCPUs (Intel Xeon).", "HSE06 levels in VASP, 4 runs (98 to 103 atoms): 87 to 151 s each on 16 vCPUs (AMD EPYC, Intel Xeon).", "r²SCAN optical spectrum in VASP, 4 runs (98 to 103 atoms): 357 to 809 s each on 16 vCPUs (AMD EPYC, Intel Xeon).", "r²SCAN+rVV10 elastic constants in VASP, with no result: 752 s on 16 vCPUs (Intel Xeon)."]}